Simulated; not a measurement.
{"formula": "Na2CrMoO4", "space_group": "P2/m", "property": "effective masses", "method": {"name": "r²SCAN+U without spin–orbit coupling or phonons, as the bare bands' conductivity masses, averaged over each edge's carriers at 300 K", "program": "The DFT code and BoltzTraP2 26.3.1"}, "notes": ["A carrier's mass is the harmonic mean over directions.", "The distance to the next band is the least at one k-point, among the states within 0.1 eV of the edge.", "The moments are held in their order, which a real crystal may have lost at 300 K. Another order, even of nearly the same energy, can halve or double a heavy mass.", "Values are capped at 50 mₑ. A heavier mass is only rough, and the interpolation's noise can make it far too light.", "These masses can depend strongly on the U, and with the same U two codes differed by a quarter in one of our tests. Real carriers in such a crystal may hop as small polarons, which are left out.", "The remaining notes are on the crystal's structure and ground state.", "The gap in r²SCAN+U may be too narrow, but a U on Mo or W can also open a gap in a crystal that is really a metal.", "r²SCAN+U can choose the wrong magnetic order, or give one to a crystal that really has none."], "caution": "Some of these results are doubtful; see the notes after them.", "structure": {"cell": {"a": 5.397, "b": 3.039, "c": 5.622, "beta": 108.11}, "sites": [["Na", "1a", 0, 0, 0], ["Na", "1e", 0.5, 0.5, 0], ["Cr", "1f", 0, 0.5, 0.5], ["Mo", "1g", 0.5, 0, 0.5], ["O", "2m", 0.2213, 0, 0.7004], ["O", "2n", 0.2457, 0.5, 0.2908]], "relaxed_in": "r²SCAN+U (U = 1 eV on Cr and 2.7 eV on Mo)", "starting_structure": "a calculated one from the Alexandria database"}, "values": {"electron_mass_mₑ": 1.7, "electron_masses_by_direction_mₑ": {"along b": 1.1, "at 12° from [10−1]": 2.0, "at 10° from [101]": 2.8}, "electron_density_of_states_mass_mₑ": 1.7, "effective_density_of_conduction_states_at_300_K_per_cm3": 5.5e+19, "distance_to_the_next_conduction_band_of_its_spin_eV": 0.37, "hole_mass_mₑ": 3.9, "hole_masses_by_direction_mₑ": {"along b": 1.3, "at 10° from [101]": 41, "at 8° from [10−1]": "over 50"}, "hole_density_of_states_mass_mₑ": 15, "effective_density_of_valence_states_at_300_K_per_cm3": 1.4e+21, "distance_to_the_next_valence_band_of_its_spin_eV": 0.11}, "ground_state": {"method": "r²SCAN+U", "program": "dft", "energy_above_hull_meV_per_atom": 13, "magnetic_order": "antiferromagnetic"}, "notes_on_the_results": {"notes": ["Holes: 1.34 mₑ along b, 41.0 at 10° from [101] and 170 at 8° from [10−1], with a harmonic mean of 3.86. Their density-of-states mass, with all bands and valleys, is 14.7 mₑ. At the edge's own wavevector, the next band of its spin lies 0.21 eV lower. Among the states within 0.1 eV of the edge, that vertical distance falls to about 0.11 eV.", "The magnetic cell is twice as large as the crystal's primitive cell. That folds the bands, so the next band can be the same one, brought from another wavevector.", "The remaining notes are on the crystal's structure and ground state.", "In its magnetic order, a distortion shifts atoms by up to 0.03 Å, which is averaged out in the structure that is given.", "A U works against bonds between atoms of Mo or W, and favours moments in their place. In this crystal, atoms of Mo or W have moments, and their polyhedra share edges or faces. Not all such neighbours really bond. But if these do, their moments, their couplings and the gap may be false, and a form with shorter bonds may be more stable. An oxide may also seem much more stable than it is: of 36 with such moments, the U lowered the energy above the hull in 28, and by over 100 meV per atom in 11."], "on_the_method": {"known_error": "We have no test on magnets or on bands as narrow as its holes', whose masses depend strongly on the functional and the U, and whose real carriers often hop as small polarons."}}, "run_times": {"this_property": ["r²SCAN+U single point with band energies, 6 runs (16 atoms, 240 k-points, spin-polarised): from 29 s (bands at 272 k-points) to 95 s (bands at 320 k-points) on 16 vCPUs, summing to 5.2 min.", "BoltzTraP2, band interpolation and Boltzmann transport (16 atoms, 10 bands, 621 irreducible k-points): 11 s on 4 vCPUs (Intel Xeon).", "Together these used 84 vCPU-minutes."]}}